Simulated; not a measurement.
{"formula": "La2ScPd9", "space_group": "P4/mmm", "property": "optical response and colour of a metal", "method": {"name": "r²SCAN", "program": "dft", "known_error": "In our tests on 21 metals, its reflectance near 633 nm missed the measured one by 4 percentage points in the median, but by 19 to 28 in copper, TiN and AuAl₂, and in an earlier test by 38 in VN."}, "notes": ["The spectrum is that of independent particles, without local fields or spin–orbit coupling. The free electrons' damping isn't calculated, but taken as 0.1 eV. The transitions between bands are smeared by 0.1 eV, and their lifetimes, which would smooth peaks and dips, are left out.", "A reflectance is a flat surface's at normal incidence, and the colour is that of its mirror reflection in daylight. They and ε are means over polarisations. The film is free-standing and has that mean ε, and the sunlight is AM1.5G. The sphere is far smaller than the wavelength, and a value for a range is a mean over photon energy.", "r²SCAN misplaces the f levels of La, so the transitions from or to them are unreliable.", "The lowest plasmon is taken as the first energy at which ε₁ rises through zero with an ε₂ under 2, or under 5 if that zero is sharp. The strongest peak of energy loss can lie far higher."], "structure": {"cell": {"a": 4.143, "c": 12.293}, "sites": [["La", "2g", 0, 0, 0.3253], ["Sc", "1a", 0, 0, 0], ["Pd", "1c", 0.5, 0.5, 0], ["Pd", "2e", 0, 0.5, 0.5], ["Pd", "2h", 0.5, 0.5, 0.3276], ["Pd", "4i", 0, 0.5, 0.1524]], "relaxed_in": "r²SCAN", "starting_structure": "a calculated one from the Alexandria database"}, "values": {"unscreened_plasma_energy_of_free_electrons_eV": 3.74, "least_unscreened_plasma_energy_over_polarisations_eV": 3.21, "polarisation_of_plasmon_and_onset": "across c", "lowest_plasmon_eV": 0.99, "interband_onset_eV": null, "width_of_clear_window_above_plasmon_eV": 0.0, "reflectance_percent": {"450 nm": 53, "550 nm": 52, "633 nm": 50, "650 nm": 50}, "permittivity_at_633_nm": {"ε1": 18, "ε2": 21}, "interband_ε2": {"0.5 eV": 16, "0.75 eV": 3.4, "1 eV": 1.6, "1.25 eV": 1.7, "1.5 eV": 5.4, "2 eV": 21, "3 eV": 18, "5 eV": 11}, "colour_CIELAB": {"L*": 77, "a*": -2, "b*": -2, "C*": 3}, "sunlight_absorbed_by_an_opaque_piece_percent": 51, "daylight_through_a_10_nm_film_percent": 17, "width_of_hyperbolic_range_eV": 0.0, "absorption_of_a_small_sphere_in_water_um2_per_um3": {"400 to 700 nm": 9.2, "700 to 1350 nm": 4.8}, "mean_interband_ε2_from_800_to_2500_nm": 3.8}, "ground_state": {"method": "r²SCAN", "program": "dft", "energy_above_hull_meV_per_atom": 9, "magnetic_order": "none"}, "notes_on_the_results": {"notes": ["The free electrons' plasma energy is 3.74 eV (4.0 across c and 3.2 along c). The plasmon is given for light polarised across c, where the crystal conducts best. With the transitions between bands, the lowest plasmon lies at 0.99 eV, where that polarisation's ε₁ rises through zero and ε₂, with the free electrons' part, is 3.3. With such a loss a zero counts only if its width is under a fifth of its energy, and this one's width is 0.13 eV, which depends on the assumed damping. By axis, the lowest plasmons are: 0.99 eV across c and 1.01 eV along c.", "Up to 8 eV, the mean ε₂ of the transitions between bands has a local peak of 26 at 2.4 eV. For light polarised across c, the ε₂ of the transitions between bands is already over 1 at 0.3 eV, the lowest energy that is looked at, so no onset is given. It is over 1 at the plasmon, so no clear window, in which it would stay under 1, opens there.", "Between 0.5 and 5 eV, a small sphere of it in water absorbs with its most prominent peak at 0.95 eV, where its cross-section for each volume is 29 μm² per μm³ and ε is −3.4 + 2.8i for the polarisation that absorbs most. By 5 eV that cross-section has risen further, to 48. The sphere's plasmon needs ε₁ near −3.5 and a small ε₂.", "From 3.11 eV to 3.45 eV, ε₁ is negative for one polarisation and positive for another, and that is the widest of several such stretches. But to count as hyperbolic it has to be larger in size than ε₂ in both, and no such range is 0.05 eV wide. Within that stretch it comes nearest at 3.32 eV, where ε is −2.9 + 15i across c and 4.5 + 15i along c."]}, "run_times": {"this_property": ["r²SCAN single point with independent-particle optics (12 atoms, 288 k-points, 236 bands, k·p interpolation between the k-points): 5.8 min on 4 vCPUs (AMD EPYC)."]}}